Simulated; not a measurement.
{"formula": "MgAu2F8", "space_group": "P2_1/c", "property": "Seebeck coefficient against doping and temperature", "of": {"carriers": "electrons"}, "method": {"name": "Boltzmann equation at a constant relaxation time, on r²SCAN's bands with spin–orbit coupling", "program": "The DFT code and BoltzTraP2 26.3.1", "known_error": "In our only tests with gaps over 1 eV in r²SCAN, on three oxides and TiCoSb, whose gaps reach 2.2 eV, it fell short of all 14 measured coefficients, typically by a third. Our checks add no k-points between the lines that a note describes, so a value can occasionally be off by several times what they show, above all where many bands cross near an edge, as in a supercell."}, "notes": ["Each mass is that of one parabolic band with as many electrons and the same conductivity or Seebeck coefficient.", "While one sign of carrier conducts, the coefficient depends on how the relaxation time changes with energy, and not on its length. The second set of values has scattering in proportion to the density of states, which in doped crystals missed measurements by more, nearly always falling short, and sometimes had the wrong sign.", "Doping only moves the Fermi level in the static crystal's bands, which is crude at 10²¹ per cm³. Phonon drag and polarons are left out, and whether the crystal can be so doped or so heated isn't calculated.", "The remaining notes are on the crystal's structure and ground state.", "In our tests on compounds of Rh, Ir, Pd, Pt or Au with oxygen or a halogen, the gap in r²SCAN was typically 30 to 50% narrower than HSE06's, which may itself be too wide.", "With spin–orbit coupling a gap in r²SCAN is usually too narrow, so it needn't be nearer the real one than the gap without."], "caution": "Some of these results are doubtful; see the notes after them.", "values": {"net_doping_per_cm3": [1e+18, 1e+19, 1e+20, 1e+21], "seebeck_coefficient_microvolt_per_K": {"300 K": [-718, -520, -322, -127], "600 K": [-774, -576, -377, -179], "900 K": [-803, -604, -406, -206]}, "seebeck_coefficient_with_scattering_by_density_of_states_microvolt_per_K": {"300 K": [-707, -508, -310, -116], "600 K": [-757, -558, -360, -160], "900 K": [-782, -583, -385, -184]}, "seebeck_coefficient_by_axis_microvolt_per_K": {"best conducting": {"300 K": [-719, -521, -323, -128], "600 K": [-776, -578, -379, -181], "900 K": [-806, -607, -409, -210]}, "second": {"300 K": [-716, -518, -320, -124], "600 K": [-769, -571, -372, -173], "900 K": [-794, -596, -397, -197]}, "third": {"300 K": [-672, -474, -281, -134], "600 K": [-808, -610, -414, -234], "900 K": [-868, -670, -472, -279]}}, "conductivity_over_relaxation_time_1e18_per_ohm_m_s": {"300 K": [0.013, 0.13, 1.3, 12], "600 K": [0.011, 0.11, 1.1, 11], "900 K": [0.0093, 0.093, 0.93, 8.7]}, "conductivity_over_relaxation_time_by_axis_1e18_per_ohm_m_s": {"best conducting": {"300 K": [0.028, 0.28, 2.7, 26], "600 K": [0.024, 0.24, 2.4, 23], "900 K": [0.02, 0.2, 2.0, 19]}, "second": {"300 K": [0.011, 0.11, 1.1, 10], "600 K": [0.0094, 0.094, 0.93, 8.7], "900 K": [0.0076, 0.076, 0.75, 7.0]}, "third": {"300 K": [2e-05, 0.0002, 0.0019, 0.014], "600 K": [1.7e-05, 0.00017, 0.0017, 0.016], "900 K": [1.8e-05, 0.00018, 0.0018, 0.018]}}, "fermi_level_above_the_conduction_band_bottom_eV": {"300 K": [-0.16, -0.1, -0.04, 0.04], "600 K": [-0.36, -0.24, -0.12, 0.01], "900 K": [-0.59, -0.41, -0.23, -0.03]}, "conductivity_mass_in_electron_masses": {"300 K": [2.2, 2.2, 2.2, 2.3], "600 K": [2.5, 2.5, 2.5, 2.7], "900 K": [3.0, 3.0, 3.0, 3.2]}, "seebeck_mass_in_electron_masses": {"300 K": [5.7, 5.7, 5.6, 4.9], "600 K": [4.4, 4.4, 4.4, 4.0], "900 K": [3.7, 3.7, 3.6, 3.4]}, "highest_power_factor_over_relaxation_time_1e10_W_per_m_K2_s": {"300 K": 21, "600 K": 34, "900 K": 37}, "doping_at_that_power_factor_per_cm3": {"300 K": 6e+20, "600 K": 1e+21, "900 K": 1e+21}, "seebeck_coefficient_at_that_power_factor_microvolt_per_K": {"300 K": -171, "600 K": -182, "900 K": -206}, "gap_of_these_bands_eV": 2.43}, "structure": {"cell": {"a": 5.494, "b": 5.543, "c": 10.694, "beta": 109.55}, "sites": [["Mg", "2a", 0, 0, 0], ["Au", "4e", 0.3715, 0.206, 0.3363], ["F", "4e", 0.0739, 0.0986, 0.19], ["F", "4e", 0.1671, 0.2109, 0.4553], ["F", "4e", 0.3251, 0.6866, 0.521], ["F", "4e", 0.4287, 0.6974, 0.2788]], "relaxed_in": "r²SCAN", "starting_structure": "a measured one from the Crystallography Open Database"}, "ground_state": {"method": "r²SCAN", "program": "dft", "energy_above_hull_meV_per_atom": 0, "magnetic_order": "none"}, "notes_on_the_results": {"notes": ["The bands have a gap of 2.43 eV, against a gap of 2.57 eV without spin–orbit coupling.", "Within 0.3 eV of their bottom, the conduction bands have minima at the zone-boundary point k = (0.5, 0, 0) (one valley), at the zone-boundary point k = (0.5, 0.5, 0) (one valley, 0.01 eV higher), at the zone-boundary point k = (0.5, 0.5, −0.5) (one valley, 0.25 eV higher) and at the zone-boundary point k = (0.5, 0, −0.5) (one valley, 0.26 eV higher). Here k is in the reciprocal axes of the conventional cell. Valleys with a barrier of under 15 meV between them count as one. Where two bands cross, the interpolation can make the crossing look like a valley.", "The sums count the calculated bands' states within 1.2 eV of the band edges, with BoltzTraP2's limit on the Fermi function's argument (fd._FD_XMAX) set to 60. For the second set, our script finds the mean squared velocity at each energy in bins of 0.005 meV, on up to eight randomly shifted k-meshes.", "BoltzTraP2 interpolated the bands from 978 k-points that symmetry leaves distinct, and misses further points near the edges by about 1 meV. The crystal's lattice planes lie up to 10.1 Å apart, so each k-point near a band edge was put on a line of 16 across the zone, at right angles to those planes. As a check, the sums were repeated with lines of half as many, and with a Fourier series that is smoother from one line to the next, each time with other random shifts. That changes the given tables of Seebeck coefficients and conductivities by 3% or less, with a coefficient's size taken as at least 86 μV/K and at most 500.", "The values without an axis are for grains of all orientations side by side. In so low a symmetry the axes are the conductivity's principal ones, which are found anew at each doping and temperature. It can conduct under 5% as well along the third as it does at best, so the coefficient there is of little use.", "The highest power factor is sought among the dopings of 10¹⁷ to 10²¹ per cm³ that give the coefficient the carriers' own sign, and leave the Fermi level within 0.5 eV of the gap. At 900 K it is still rising at one of those limits.", "The remaining notes are on the crystal's structure and ground state.", "Learned potentials relaxed some other structures of this formula and put them higher, and DFT didn't calculate them, so one may still be lower."]}, "run_times": {"this_property": ["r²SCAN+SOC single point with band energies, 2 runs (22 atoms, 36 k-points): 23 s (bands at 45 k-points) and 76 s (bands at 180 k-points) on 16 vCPUs (AMD EPYC).", "r²SCAN+SOC single point with band energies, 5 runs (22 atoms, 36 k-points): from 62 s to 5.8 min (both of those: bands at 158 k-points) on 16 vCPUs (Intel Xeon), summing to 15 min.", "BoltzTraP2, band interpolation and Boltzmann transport, 3 runs (22 atoms, 16 bands): from 18 s (498 irreducible k-points) to 23 s (978 irreducible k-points) on 4 vCPUs (AMD EPYC), summing to 63 s.", "BoltzTraP2, band interpolation and search for valleys (22 atoms, 16 bands, 193 irreducible k-points): 3 s on 4 vCPUs (AMD EPYC).", "Together these used 4.5 vCPU-hours."]}}